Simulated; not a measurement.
{"formula": "Mg2FeH6", "space_group": "Fm-3m", "property": "band gap", "method": {"name": "HSE06, without phonons or spin–orbit coupling, but for the values that name the coupling", "program": "dft", "known_error": "In our tests on eight compounds of Cr, Fe, Co or Ni without moments, HSE06's gap was always wider than the measured one, by 0.5 to 2.3 eV, about as much as it lay above plain r²SCAN's."}, "notes": ["If this gap lies between the filled and the empty d levels of Fe, HSE06 may overstate it, since in pyrite it sets such levels over 1 eV farther apart than GW does (Zhang and Jiang, 2021, Front. Chem. 9, 747972)."], "values": {"band_gap_eV": 4.25, "gap_type": "direct", "valence_top_at": "X", "conduction_bottom_at": "X", "least_direct_gap_eV": 4.25, "band_gap_with_spin_orbit_eV": 4.22}, "structure": {"cell": {"a": 6.359}, "sites": [["Mg", "8c", 0.25, 0.25, 0.25], ["Fe", "4a", 0, 0, 0], ["H", "24e", 0.243, 0, 0]], "relaxed_in": "r²SCAN", "starting_structure": "a measured one, of the deuterated compound, from the Crystallography Open Database"}, "ground_state": {"method": "r²SCAN", "program": "dft", "energy_above_hull_meV_per_atom": 0, "band_gap_eV": 2.48, "magnetic_order": "none"}, "notes_on_the_results": {"notes": ["The valence bands are as high at W, to within 0.01 eV.", "The gap with spin–orbit coupling is HSE06's, less the 0.03 eV that the coupling takes from the gap in r²SCAN on this structure."]}, "run_times": {"this_property": ["HSE06 single point with band energies (9 atoms, 5×5×5 k-mesh, bands at 4 k-points): 6 s on 16 vCPUs (AMD EPYC).", "r²SCAN+SOC single point with band energies (9 atoms, 5×5×5 k-mesh, with a search for the band edges over many further k-points): 3 s on 16 vCPUs (AMD EPYC).", "Together these used 2.4 vCPU-minutes.", "Of these, the runs added for a study of the band edges with spin–orbit coupling (methods run: r²SCAN+SOC) used 48 vCPU-seconds.", "A calculation may also rest on runs that weren't added for it."]}}